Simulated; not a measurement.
{"material": "amorphous Si₅₂N₂₅C₂₃ at 2.590 g/cm³", "nominal_atomic_percent": {"C": 23.0, "N": 25.0, "Si": 52.0}, "how_its_cells_were_made": "Learned potentials (NEPs) cooled 6 melts of about 100 atoms (starting temperature 3800 to 4300 K) at 8.7 to 140 K/ps, at the stated density. Of several coolings of each, the amorphous one of lowest energy was annealed by the learned potential PET-MAD. The amorphous ones were 1 from NEP89 and 5 from the NEP fitted to PBEsol. VASP, in r²SCAN+rVV10 without spin, then relaxed each glass's atoms at 0 K. Springs hindered gas molecules from forming while it was hot. The density is an input. So fast a quench leaves far more dangling bonds than a real film has, and the composition may really crystallise or unmix.", "cell": "Number 1 of 6. One cell's values scatter about the glass's.", "atoms_in_the_cell": {"C": 22, "N": 24, "Si": 50}, "structure": {"method": "A learned potential's quench, last relaxed in r²SCAN+rVV10 by our DFT code.", "cubic_cell_side_angstrom": 10.873, "positions_angstrom": {"C": [[0.15, 3.58, 2.44], [3.54, 7.36, 0.31], [10.51, 7.93, 9.84], [7.78, 3.47, 8.39], [6.49, 10.18, 7.32], [0.12, 6.62, 6.84], [4.36, 0.59, 3.46], [7.57, 6.93, 0.13], [8.44, 7.49, 4.95], [8.18, 6.74, 8.21], [9.57, 8.53, 1.98], [0.49, 7.77, 4.14], [1.72, 2.92, 9.72], [9.96, 4.91, 10.43], [4.4, 9.93, 0.11], [3.33, 8.76, 3.17], [2.39, 8.62, 8.32], [7.88, 9.46, 10.03], [7.13, 3.58, 0.29], [9.33, 3.87, 5.47], [5.73, 7.77, 5.21], [0.03, 0.1, 8.79]], "N": [[5.8, 3.37, 3.08], [6.77, 9.06, 2.51], [9.51, 5.65, 2.82], [10.56, 0.59, 2.04], [6.15, 1.13, 9.78], [2.88, 2.82, 3.34], [3.98, 1.95, 0.76], [5.43, 8.02, 8.72], [0.86, 6.49, 1.18], [9.53, 9.18, 7.42], [4.58, 6.1, 3.01], [6.71, 2.04, 6.07], [1.21, 4.88, 4.93], [1.62, 5.89, 9.37], [8.57, 2.75, 2.6], [8.87, 0.96, 6.55], [4.68, 3.45, 9.42], [1.45, 9.28, 1.23], [6.45, 0.95, 1.67], [0.54, 3.89, 7.65], [9.81, 2.17, 10.8], [7.02, 10.48, 4.51], [3.18, 4.76, 0.64], [2.97, 7.16, 5.54]], "Si": [[2.11, 3.07, 7.82], [9.16, 6.53, 9.87], [6.78, 10.6, 9.04], [3.22, 8.62, 6.54], [4.15, 7.38, 4.18], [5.48, 8.71, 7.0], [6.94, 6.23, 5.26], [0.44, 1.47, 10.08], [6.71, 5.39, 0.89], [0.52, 9.83, 4.87], [9.66, 9.44, 9.16], [7.84, 8.6, 1.11], [3.13, 1.4, 2.2], [1.2, 0.26, 1.18], [5.03, 2.47, 6.28], [10.58, 5.19, 1.48], [6.09, 5.14, 3.23], [7.06, 5.24, 7.61], [2.89, 1.11, 6.7], [9.42, 3.99, 3.6], [4.55, 2.49, 3.99], [0.64, 4.45, 9.33], [8.3, 2.68, 6.6], [9.97, 2.18, 1.7], [0.14, 8.06, 0.77], [4.46, 4.17, 7.82], [6.13, 10.72, 2.99], [3.45, 8.93, 1.3], [7.04, 7.79, 9.37], [2.22, 6.11, 0.11], [4.43, 5.92, 1.21], [9.28, 7.56, 6.76], [10.13, 10.09, 2.98], [6.95, 2.61, 1.94], [10.78, 4.69, 6.25], [1.52, 8.8, 3.05], [7.23, 0.38, 6.07], [7.09, 8.72, 4.3], [1.52, 3.79, 3.61], [6.32, 2.88, 9.59], [10.15, 10.76, 7.0], [3.4, 3.25, 10.62], [1.32, 6.65, 5.33], [0.97, 7.27, 8.53], [1.79, 10.41, 8.17], [9.66, 7.26, 3.51], [3.09, 10.37, 4.62], [4.06, 8.51, 9.74], [5.2, 0.71, 0.34], [8.77, 3.5, 10.17]]}}, "density": {"method": "It's an input.", "g_per_cm3": 2.59}, "pressure": {"method": "The static pressure at that density, in r²SCAN+rVV10 by our DFT code.", "known_error": "It was within 1.5 GPa of VASP's in 19 films. It depends on the quench, and isn't a prediction of a deposited film's stress.", "caution": "Some of these results are doubtful; see the notes after them.", "gpa": -11.6, "notes_on_the_results": {"caution": ["At this density the quenched network is strongly stretched, so the values below aren't those of a film that is free of stress."]}}, "thermal_conductivity": {"method": "Calculated by the harmonic theory of Allen and Feldman, in r²SCAN+rVV10 without spin, by our plane-wave PAW DFT code. That relaxed the cell's atoms again at its volume, to 0.003 eV/Å, and found its force constants by perturbation theory, at 500 eV and the k-point (¼, ¼, ¼). They were interpolated to 4×4×4 wavevectors, with the long-ranged forces of the Born charges. A mode's diffusivity sums its couplings to the others by the heat flux, and we gave that sum's delta function a Gaussian's standard deviation of 1.6 meV, which is four spacings of the lower half of the modes. The modes have Bose–Einstein statistics, and the structure is frozen at every temperature. Anharmonicity, the long free paths of sound waves, any electrons' heat and a film's interfaces are left out.", "known_error": "It failed its check, and can read far too low. For 17 films of silicon nitride, silicon and carbon at room temperature, it gave a median 0.7 of the measured value, and 0.4 to 1.0 for eight in ten. It told them apart no better than one constant does. Hydrogenated silicon came out at a third of the measured value, and a bulk diamond-like carbon at under a tenth. Three carbon films read 0.8 to 1.5 at room temperature, and 0.4 to 0.9 at 100 K.", "cautions": ["Some of these results are doubtful; see the notes after them."], "at_300_k_w_per_m_k": 1.15, "along_x_y_and_z_at_300_k_w_per_m_k": [1.09, 1.22, 1.15], "by_temperature_w_per_m_k": {"100 K": 0.482, "150 K": 0.745, "200 K": 0.931, "250 K": 1.06, "300 K": 1.15, "400 K": 1.27, "500 K": 1.33, "600 K": 1.37}, "notes_on_the_results": {"cautions": ["In this cell, halving or doubling the Gaussian changes the value at 100 K by 21%."]}}, "dielectric_response": {"method": "Perturbation theory in r²SCAN+rVV10 by our DFT code, on a shifted 2×2×2 mesh, with the ions' part from the harmonic modes at Γ. One soft mode can dominate that part in a cell.", "known_error": "These weren't checked against measurements, and defect levels in a quenched cell's gap can inflate them. In 16 cells the electronic constant was a median 7% above that of a method in VASP, and the static one 11%.", "electronic_dielectric_constant": 7.8, "static_dielectric_constant": 13.1, "mean_born_charges_e": {"C": -2.63, "N": -2.94, "Si": 2.57}}, "run_times": ["r²SCAN+rVV10 relaxation, perturbation theory with a field and Allen–Feldman sums in our DFT code (96 atoms): 530 s on 16 vCPUs (AMD EPYC)."]}